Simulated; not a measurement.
{"formula": "BaIr4Ga6", "space_group": "P-6m2", "property": "Bader charges", "method": {"name": "r²SCAN, with Bader's analysis of the density", "program": "our DFT code", "known_error": "In our tests on over 100 crystals, our DFT code's and VASP's mean charges of an element differed by 0.01 e in the median, and by about 0.3 e at most, in perchlorates, where our DFT code's match a calculation with all the electrons."}, "notes": ["Sites are numbered by element in the order of the structure's list, and are given only where an element's atoms differ by 0.05 e or more.", "A Bader charge is not an oxidation state: in a salt it's usually smaller, and in an alloy it also counts how the atoms share the space.", "Our own script averages the atoms' charges, and gives any maximum of the density on a bond between two like atoms of a non-metal or metalloid to those atoms.", "Electrons between the atoms, as in an electride, count as an atom's unless the density has a maximum there.", "The values leave out spin–orbit coupling."], "values": {"mean_charges_e": {"Ba": 1.22, "Ir": -1.15, "Ga": 0.56}, "charges_of_unlike_sites_e": {"Ir1": -1.45, "Ir2": -1.05, "Ga1": 0.65, "Ga2": 0.47}, "mean_basin_volumes_Å3": {"Ba": 22.4, "Ir": 21.8, "Ga": 13.4}}, "structure": {"cell": {"a": 7.415, "c": 3.987}, "sites": [["Ba", "1a", 0, 0, 0], ["Ir", "1c", "1/3", "2/3", 0], ["Ir", "3k", 0.7922, 0.2078, 0.5], ["Ga", "3j", 0.5319, 0.4681, 0], ["Ga", "3k", 0.1979, 0.8021, 0.5]], "relaxed_in": "r²SCAN", "starting_structure": "a calculated one from the Alexandria database"}, "ground_state": {"method": "r²SCAN", "program": "our DFT code", "energy_above_hull_meV_per_atom": 110, "magnetic_order": "none"}, "run_times": {"this_property": ["Our DFT code, r²SCAN single point with Bader charges (11 atoms, 637 k-points): 50 s on 4 vCPUs (Intel Xeon)."]}}